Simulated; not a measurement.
{"series": "Selective deposition: NiCp₂ [bis(cyclopentadienyl)nickel], with no inhibitor, on two surfaces. The first is each member in turn, and the second is amorphous SiO₂ with 4.1 OH per nm²", "what_changes": "the first surface", "about": "These values are gathered from the members' own records, and the series may have further members that aren't given here. A pair of members is compared in the methods that have both. The methods disagree on it if two put it in opposite orders, each by more than any stated margin, and it's otherwise too close to tell if one is within that margin. Signs are counted likewise. A percentage is null where the mean size is within the margin. Agreement between methods doesn't show that they're right.", "quantities": [{"quantity": "log₁₀ of the precursor's uptake on the first surface over that on the second, at 250 °C", "methods_and_checks": ["Plane-wave PAW DFT, on periodic slabs. Learned potentials quenched any glass and proposed the poses and paths, and r²SCAN+rVV10 refined the lowest, so it gives the structures, bond lengths and charges. The other functionals' energies are single points on those structures, with hybrids only where the slab has a gap. A lower pose or path may exist, and only a few sorts of first reaction were searched. Rates are by transition-state theory, with the precursor at 10 Pa, and some vibrations only estimated. They can't exceed the collisions, so methods that reach that limit agree whatever their barriers. The precursor's uptake is how often an empty site gains it for at least a second. Where the bound molecule stays that long, every collision is assumed to count, less any that a calculated saddle before that state turns back. Otherwise it's the collisions times the chance of its likeliest reaction that leaves its central atom there. It has a range where a product can fall back or carry that atom off, or where the whole molecule, if it ignored its neighbours, would fill most sites but leaves within a second, as the further step that uses that state up takes a second or no time. Where r²SCAN+rVV10 has a by-product leave within that second, its calculated exit is the further step, and gives no range. A method that gives a member such a range has no value for it, so the tallies leave it out, and can overstate the agreement. An H that splits off on a metal is assumed not to return. rev-vdW-DF2 and optB88-vdW are close kin, so their agreement shows little. A star marks what is bound to the surface, and ·H a molecule or ligand that has taken up a hydrogen. This method's transition states missed our check against measurements: r²SCAN+rVV10 put 18 of 19, mostly of small molecules on silicon and metals, lower against the gas than experiments do, and was off by 0.38 eV on average (76% of their mean size, or 3.7 decades in a rate at 250 °C), and rev-vdW-DF2 by 0.30 eV (59%). A second check judged r²SCAN+rVV10's mean errors by pass marks that we fixed beforehand. Its measurements are mostly of small molecules, and its desorptions mostly of weakly bound ones, near 200 K. The 55 free-energy barriers to desorption from metals were 22% off, mostly too high, which passes, but is no better than guessing one value for all (rev-vdW-DF2 was 30% off, mostly too low, and misses). Without Au and Ag r²SCAN+rVV10's error is 32%, which would miss. The 31 on bare oxides and graphite were 18% off, which passes (rev-vdW-DF2 was 29% off, and misses). The 20 prefactors of desorption were 1.5 decades off, mostly too high, which only just passes, but is no better than guessing one value for all. The 16 free-energy barriers to a first reaction on metals were 26% off, mostly too low, which misses (rev-vdW-DF2 was 26% off, mostly too low, and misses). The 14 free-energy barriers to a layer's decomposition on metals were 51% off, mostly too high, which misses, and is no better than guessing one value for all (rev-vdW-DF2 was 50% off, and misses). The worst was four times too high, in a perfect layer that left its fragments no free site, and 3 more layers gave no value. The 10 chances that a precursor reacts at a collision were 4.2 decades off, too high in 8, which misses, and is no better than guessing one value for all (rev-vdW-DF2 was 4.0 decades off, too high in 8, and misses). About half of those references are our estimates from the dose that saturates a face, whereas the calculation is for its best site. The 12 chances that H₂ or CH₄ reacts at a collision with a metal were 1.6 decades off, too high in 12, which passes (rev-vdW-DF2 was 1.0 decades off, too high in 10, and passes). The 43 full layers' densities were 27% off, which misses. On metals the outcome was right for 42 of 43 molecules that react on heating, and 18 of 27 that leave whole, which misses. Another 5 of its slowest cases hadn't ended. No rate was checked for a precursor of Mo, Ru or Hf, on a native oxide, or for any precursor on a layer. Such calculations failed our test of whether they predict a measured selectivity. A kinetic rule, which we fixed beforehand, turned their energies into a call of growth on one surface, on the other, or with no selectivity. It was right for 22 of 50 published cases (44%), where always saying “no selectivity” is right for 25. Of the 25 selective cases it got 6 and had 3 backwards, and it called 9 of the other 25 selective. Where all the functionals agreed it was right for 19 of 38. On 24 further cases it got 11, as does that same guess. This tests the slabs, the energies and that rule together, and says nothing of any one energy's accuracy. The simpler comparisons of rates that are given here weren't tested themselves, and neither they nor the methods' agreement should be read as a forecast of whether or where a film grows. Each surface is one small, ideal patch, which is taken to stay as it is. A rate is that of the most reactive site that was found, however scarce, so a face with few such sites can seem as reactive as one with many. Steps, grain boundaries, dirt, later reactions, the precursor's decomposition in the gas and the growth of nuclei are left out, so a ratio of first steps' rates isn't a film's selectivity."], "members": [{"member": "Si(100)-(2×1), with one H on each dimer atom", "note": "By r²SCAN+rVV10, on H-terminated Si the precursor is taken up by reacting (Si–H* + NiCp₂ → Si–Ni(C₅H₅)* + CpH), at about 10^-4 s⁻¹. On SiO₂ the precursor is taken up by reacting (O–H* + NiCp₂ → O–Ni(C₅H₅)* + CpH), at about 10^-2 s⁻¹. Its calculated uptake is at least tenfold faster on SiO₂ by all 4 methods. Its reaction on H-terminated Si has these doubts. The total spin changes on its way, and that crossing wasn't calculated. Our H-terminated Si(100) is taken to keep all its H, but a dimer's loss of H₂ costs only 2.2 eV on average in r²SCAN+rVV10. So a hot face has some bare dimers, whose reactions are left out, and can outweigh those that are given.", "r²SCAN+rVV10": -2.8, "rev-vdW-DF2": -1.6, "optB88-vdW": -2.5, "HSE06-D3(BJ)": -6.5}, {"member": "bare Ru(0001)", "note": "By r²SCAN+rVV10, on Ru(0001) the precursor binds by 4.0 eV and stays, and is assumed to be taken up at every collision, which is an upper limit, as any barrier on its way in is left out. On Ru(0001) its bound state already has a bond far longer than in the gas, and so is partly reacted. On SiO₂ the precursor is taken up by reacting (O–H* + NiCp₂ → O–Ni(C₅H₅)* + CpH), at about 10^-2 s⁻¹. Its calculated uptake is at least tenfold faster on Ru(0001) by all 3 methods. It's over 1 s⁻¹ on both by optB88-vdW. Its binding on Ru(0001) has these doubts. The bound molecule comes within 2.0 Å of its periodic image, so its energy includes that contact. The bound molecule has a bond far longer than in the gas (Ni–C, by 98%), so it's only loosely called whole. Its binding, and the barriers that count from it, are those of a molecule that has already opened or partly come apart.", "r²SCAN+rVV10": 5.8, "rev-vdW-DF2": 6.4, "optB88-vdW": 3.7}]}, {"quantity": "the precursor's binding energy on the first clean surface less that on the second, in eV, which is negative where the first binds it more strongly", "methods_and_checks": ["Plane-wave PAW DFT, on periodic slabs. Learned potentials quenched any glass and proposed the poses and paths, and r²SCAN+rVV10 refined the lowest, so it gives the structures, bond lengths and charges. The other functionals' energies are single points on those structures, with hybrids only where the slab has a gap. A lower pose or path may exist, and only a few sorts of first reaction were searched. This method's transition states missed our check against measurements: r²SCAN+rVV10 put 18 of 19, mostly of small molecules on silicon and metals, lower against the gas than experiments do, and was off by 0.38 eV on average (76% of their mean size, or 3.7 decades in a rate at 250 °C), and rev-vdW-DF2 by 0.30 eV (59%). A second check judged r²SCAN+rVV10's mean errors by pass marks that we fixed beforehand. Its measurements are mostly of small molecules, and its desorptions mostly of weakly bound ones, near 200 K. The 55 free-energy barriers to desorption from metals were 22% off, mostly too high, which passes, but is no better than guessing one value for all (rev-vdW-DF2 was 30% off, mostly too low, and misses). Without Au and Ag r²SCAN+rVV10's error is 32%, which would miss. The 31 on bare oxides and graphite were 18% off, which passes (rev-vdW-DF2 was 29% off, and misses). The 20 prefactors of desorption were 1.5 decades off, mostly too high, which only just passes, but is no better than guessing one value for all. The 16 free-energy barriers to a first reaction on metals were 26% off, mostly too low, which misses (rev-vdW-DF2 was 26% off, mostly too low, and misses). The 14 free-energy barriers to a layer's decomposition on metals were 51% off, mostly too high, which misses, and is no better than guessing one value for all (rev-vdW-DF2 was 50% off, and misses). The worst was four times too high, in a perfect layer that left its fragments no free site, and 3 more layers gave no value. The 10 chances that a precursor reacts at a collision were 4.2 decades off, too high in 8, which misses, and is no better than guessing one value for all (rev-vdW-DF2 was 4.0 decades off, too high in 8, and misses). About half of those references are our estimates from the dose that saturates a face, whereas the calculation is for its best site. The 12 chances that H₂ or CH₄ reacts at a collision with a metal were 1.6 decades off, too high in 12, which passes (rev-vdW-DF2 was 1.0 decades off, too high in 10, and passes). The 43 full layers' densities were 27% off, which misses. On metals the outcome was right for 42 of 43 molecules that react on heating, and 18 of 27 that leave whole, which misses. Another 5 of its slowest cases hadn't ended. No rate was checked for a precursor of Mo, Ru or Hf, on a native oxide, or for any precursor on a layer. These are calculated steps on ideal slabs, and no forecast of whether or where a film grows, even where the methods agree. A rule that we built on such steps called 22 of 50 published cases of selective deposition rightly (44%), where always saying “no selectivity” gets 25."], "members": [{"member": "Si(100)-(2×1), with one H on each dimer atom", "note": "Our H-terminated Si(100) is taken to keep all its H, but a dimer's loss of H₂ costs only 2.2 eV on average in r²SCAN+rVV10. So a hot face has some bare dimers, whose reactions are left out, and can outweigh those that are given.", "r²SCAN+rVV10": 0.36, "rev-vdW-DF2": 0.29, "optB88-vdW": 0.39, "HSE06-D3(BJ)": 0.34}, {"member": "bare Cu(111)", "r²SCAN+rVV10": -0.13, "rev-vdW-DF2": -0.04, "optB88-vdW": 0.15}, {"member": "bare Ru(0001)", "note": "Its binding on Ru(0001) has these doubts. The bound molecule comes within 2.0 Å of its periodic image, so its energy includes that contact. The bound molecule has a bond far longer than in the gas (Ni–C, by 98%), so it's only loosely called whole. Its binding, and the barriers that count from it, are those of a molecule that has already opened or partly come apart.", "r²SCAN+rVV10": -3.11, "rev-vdW-DF2": -3.09, "optB88-vdW": -2.5}]}]}